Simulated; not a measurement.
{"formula": "CaAl", "space_group": "I4/mmm", "property": "relaxed structure and formation energy", "method": {"name": "r²SCAN", "program": "dft", "known_error": "On alloys and other crystals with few anions or none in our tests, it missed measured formation enthalpies by 0.05 eV per atom and volumes by 1.5% on average. Its competing phases and elements may have used any of our builds. Put on one zero, their energies agreed within 0.13 meV per atom in nine of ten, but about one magnetic run in fifty ended in another state."}, "notes": ["A learned potential took the relaxation's first steps, and DFT finished it. No distortion of lower symmetry was looked for, except any that an order of spins or orbitals brings, so the crystal may be unstable against one.", "The hull is built from a list of measured and predicted phases of these elements, in the same method. Most of those were relaxed by a learned potential and then loosely by DFT, which in a few left the potential's cell as it was.", "The states at the Fermi level are averaged over about 0.1 eV.", "A label such as Ca1 counts that element's sites, in the structure's order.", "The formation energy is relative to fcc Ca and fcc Al."], "structure": {"cell": {"a": 6.971, "c": 8.487}, "sites": [["Ca", "4d", 0, 0.5, 0.25], ["Ca", "4e", 0, 0, 0.1947], ["Al", "8h", 0.3028, 0.3028, 0]], "relaxed_in": "r²SCAN", "before_relaxation": {"source": "a calculated one from the Alexandria database", "space_group": "I4/mmm", "cell": {"a": 6.954, "c": 8.536}, "sites": [["Ca", "4d", 0, 0.5, 0.25], ["Ca", "4e", 0, 0, 0.1953], ["Al", "8h", 0.3009, 0.3009, 0]]}}, "values": {"formation_energy_eV_per_atom": -0.269, "energy_above_hull_meV_per_atom": 21, "cohesive_energy_eV_per_atom": 3.11, "band_gap_eV": 0.0, "states_at_fermi_level_per_eV_per_atom": 0.52, "unenhanced_sommerfeld_coefficient_mJ_per_K2_per_mol_of_atoms": 1.22, "density_g_per_cm3": 2.16, "volume_Å3_per_atom": 25.77, "magnetic_order": "none", "dimensions_of_bonding": 3, "is_polar": false, "nearest_neighbours_Å": {"Al–Al": 2.75, "Ca–Al": 3.24}, "neighbours": {"Ca1": "8 Al at 3.29 Å and 4 Ca at 3.52 Å [distorted cuboctahedron]", "Ca2": "8 Al (4 at 3.24 and 4 at 3.41 Å) and 5 Ca (1 at 3.31 and 4 at 3.52 Å)", "Al": "2 Al at 2.75 Å (90° apart) and 8 Ca (2 at 3.24, 4 at 3.29 and 2 at 3.41 Å)"}, "lowest_mixture_of_other_formulas": [{"formula": "Ca4Al5", "space_group": "P6_3/mmc", "share_of_atoms": 0.804, "formation_energy_eV_per_atom": -0.315, "structure_is_by_analogy": true}, {"formula": "Ca8Al3", "space_group": "P-1", "share_of_atoms": 0.196, "formation_energy_eV_per_atom": -0.185, "structure_is_from": "the Materials Project"}], "energy_above_that_mixture_meV_per_atom": 21}, "notes_on_the_results": {"notes": ["Another structure of this formula, one built by analogy with a form of EuAl, in space group Pmmn, lies 21 meV per atom below the crystal. That structure has a formation energy of −0.289 eV per atom and 26.1 Å³ per atom, and is listed with 20 atoms in its primitive cell. On its own mesh of k-points, that structure's gap is zero in r²SCAN.", "The relaxed crystal is itself among the listed phases, one built by analogy with a form of CaIn.", "No moments survive from a start with parallel spins."]}, "run_times": {"relaxation_and_ground_state": ["The learned potential PET-MAD, first guess at the structure, which DFT may not use (8 atoms): 14 s on 4 vCPUs (AMD EPYC).", "r²SCAN single point, 4 runs (8 atoms): from 8 s (192 k-points, light settings) to 17 s (432 k-points) on 4 vCPUs (Intel Xeon), summing to 54 s.", "r²SCAN relaxation (8 atoms, 192 k-points, 5 steps): 15 s on 4 vCPUs (Intel Xeon).", "r²SCAN single point with band energies (8 atoms, 6×6×6 k-mesh, bands at 106 k-points): 27 s on 4 vCPUs (Intel Xeon).", "Together these used 7.3 vCPU-minutes."]}}